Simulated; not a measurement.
{"formula": "MgNiAs", "space_group": "Pnma", "property": "Bader charges", "method": {"name": "r²SCAN, with Bader's analysis of the density", "program": "our DFT code", "known_error": "In our tests on over 100 crystals, our DFT code's and VASP's mean charges of an element differed by 0.01 e in the median, and by about 0.3 e at most, in perchlorates, where our DFT code's match a calculation with all the electrons."}, "notes": ["A Bader charge is not an oxidation state: in a salt it's usually smaller, and in an alloy it also counts how the atoms share the space.", "Our own script averages the atoms' charges, and gives any maximum of the density on a bond between two like atoms of a non-metal or metalloid to those atoms.", "Electrons between the atoms, as in an electride, count as an atom's unless the density has a maximum there."], "caution": "The crystal's structure or ground state is in some doubt; see the notes after the results.", "values": {"mean_charges_e": {"Mg": 1.65, "Ni": -0.33, "As": -1.32}, "mean_basin_volumes_Å3": {"Mg": 5.8, "Ni": 14.9, "As": 24.2}}, "structure": {"cell": {"a": 6.459, "b": 3.987, "c": 6.967}, "sites": [["Mg", "4c", 0.006, 0.25, 0.1909], ["Ni", "4c", 0.1537, 0.25, 0.5652], ["As", "4c", 0.281, 0.25, 0.8896]], "relaxed_in": "r²SCAN", "starting_structure": "a calculated one from the Alexandria database"}, "ground_state": {"method": "r²SCAN", "program": "our DFT code", "energy_above_hull_meV_per_atom": 27, "magnetic_order": "none"}, "notes_on_the_results": {"notes": ["The remaining notes are on the crystal's structure and ground state.", "Another structure of this formula, one from OQMD in space group P4/nmm, lies 16 meV per atom below the crystal."]}, "run_times": {"this_property": ["Our DFT code, r²SCAN single point with Bader charges (12 atoms, 540 k-points): 15 s on 16 vCPUs (Intel Xeon)."]}}